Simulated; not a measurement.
{"formula": "ZrNi5", "space_group": "F-43m", "property": "sound speeds, the Debye temperature, and rough estimates of the thermal conductivity", "method": {"name": "Christoffel's equation for sound, starting from the crystal as relaxed in LDA", "program": "dft", "run_in": "LDA", "by_quantity": ["Debye temperature, longitudinal speed of sound, transverse speed of sound: LDA, from the elastic constants"], "in_general": "The elastic constants, from strained cells in the ground state's own method, give the speeds and the Debye temperature. Cahill's model gives the conductivity of a glass, and Slack's formula a rough one for the crystal, with no scattering calculated and the anharmonicity guessed from Poisson's ratio. In our test on 51 measured crystals, with r²SCAN's elastic constants, Slack's was typically off by a factor of 2.6, either way. The ground state's own program gives the stresses. Our own scripts fit the elastic constants to them, and apply the published formulas."}, "structure": {"cell": {"a": 6.539}, "sites": [["Zr", "4a", 0, 0, 0], ["Ni", "4c", 0.25, 0.25, 0.25], ["Ni", "16e", 0.6239, 0.6239, 0.6239]], "relaxed_in": "LDA", "starting_structure": "a calculated one from the Materials Project"}, "values": {"longitudinal_sound_speed_of_a_polycrystal_in_km/s": 6.3, "shear_sound_speed_of_a_polycrystal_in_km/s": 3.33, "Debye_mean_of_the_sound_speeds_in_km/s": 3.72, "highest_sound_speed_in_any_direction_in_km/s": 6.39, "lowest_sound_speed_in_any_direction_in_km/s": 3.16, "acoustic_impedance_of_a_polycrystal_in_MRayl": 57.6, "Debye_temperature_from_the_elastic_constants_in_K": 489, "least_lattice_thermal_conductivity_at_300_K_by_Cahill's_model_in_W/(m_K)": 1.17, "lattice_thermal_conductivity_at_300_K_by_Slack's_formula_in_W/(m_K)": null}, "notes_on_the_results": {"notes": ["Sound, from the elastic constants by the DFT code's LDA: in a polycrystal 6.30 km/s lengthwise and 3.33 in shear, from a bulk modulus of 228 GPa, a shear modulus of 102 GPa and a density of 9.14 g/cm³. Its acoustic impedance is 57.6 MRayl.", "The three waves' speeds in km/s are 6.18, 3.46 and 3.46 along a. Over all directions they range from 3.16 to 6.39.", "Debye temperature: 489 K, from a mean speed of 3.72 km/s, which is over the single crystal's directions and weights the slowest waves most.", "Cahill's model gives 1.17 W/(m K) at 300 K for the conductivity that its lattice would have as a glass, which is roughly the least that it could have.", "In LDA it is a metal, whose electrons carry and scatter heat, so Slack's estimate is left out."]}, "run_times": {"this_calculation": ["LDA relaxation in a fixed cell for the elastic constants, 2 runs (6 atoms, 15×15×15 k-mesh): 40 s (4 steps) and 1.9 min (5 steps) on 16 vCPUs."]}}